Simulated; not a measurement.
{"formula": "RuRh3Pt4", "space_group": "C2/m", "property": "plasma frequency and Fermi velocity", "method": {"name": "r²SCAN", "program": "The DFT code and BoltzTraP2 26.3.1", "known_error": "In our tests on 28 metals, its plasma frequencies missed the measured ones by 13% in the median and were mostly too high, most of all in the magnets Fe and FeSn, at 1.7 and 2.6 times the measured."}, "notes": ["BoltzTraP2 interpolated the bands from 10971 irreducible k-points. The sums over the Fermi surface are at 300 K, without spin–orbit coupling. The plasma frequency is Drude's, unscreened. All electrons are taken to have one mean free path λ, which isn't calculated. Correlations that make electrons heavier are left out."], "caution": "Some of these results are doubtful; see the notes after them.", "structure": {"cell": {"a": 17.896, "b": 2.736, "c": 4.749, "beta": 95.12}, "sites": [["Ru", "2a", 0, 0, 0], ["Rh", "2d", 0, 0.5, 0.5], ["Rh", "4i", 0.2501, 0, 0.75], ["Pt", "4i", 0.1245, 0, 0.3732], ["Pt", "4i", 0.3765, 0, 0.1249]], "relaxed_in": "r²SCAN", "starting_structure": "a calculated one from the Alexandria database"}, "values": {"plasma_frequency_eV": 6.53, "rms_fermi_velocity_1e5_m_per_s": 3.97, "resistivity_times_mean_free_path_1e-16_ohm_m2": 5.02, "lowest_plasma_frequency_eV": 6.27, "highest_plasma_frequency_eV": 6.85, "resistivity_times_mean_free_path_along_best_axis_1e-16_ohm_m2": 4.43, "resistivity_times_mean_free_path_along_worst_axis_1e-16_ohm_m2": 5.49}, "ground_state": {"method": "r²SCAN", "program": "dft", "energy_above_hull_meV_per_atom": 54, "magnetic_order": "none"}, "notes_on_the_results": {"notes": ["The plasma frequency is 6.85 eV along b, 6.44 at 18° from the normal to the bc plane and 6.27 at 18° from c, with a root mean square of 6.53. On their own k-mesh, these sums have 1.50 states per eV and atom at the Fermi level.", "The resistivity times λ is 4.43 × 10⁻¹⁶ Ω m² along b, 5.28 at 32° from [101] and 5.49 at 28° from [10−1], with a harmonic mean of 5.02.", "These figures aren't quite converged: between the two densest k-meshes that were used, the lowest, the middle and the highest plasma frequency differ by 0.25, 0.27 and 0.14 eV, and their root mean square by 3%."]}, "run_times": {"this_property": ["r²SCAN single point with band energies, 24 runs (8 atoms, 392 k-points): from 9 s (bands at 180 k-points) to 30 s (bands at 963 k-points) on 16 vCPUs, summing to 6.8 min.", "BoltzTraP2, band interpolation and Boltzmann transport, 3 runs (8 atoms, 17 bands): from 8 s (180 irreducible k-points) to 16 s (1,334 irreducible k-points) on 4 vCPUs, summing to 33 s.", "BoltzTraP2, band interpolation and Boltzmann transport, 2 runs (8 atoms, 17 bands): 43 s (3,851 irreducible k-points) and 6.2 min (10,971 irreducible k-points) on 32 vCPUs.", "Together these used 5.5 vCPU-hours."]}}